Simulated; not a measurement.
{"formula": "FeSe2", "space_group": "Pnnm", "property": "point defect", "of": {"defect": "I on Se's site"}, "method": {"name": "HSE06 supercell at one k-point, with the atoms held where r²SCAN left them after a search in PBEsol, and corrected for its size", "program": "VASP 6.6.1, with our DFT code for the band gap and the permittivities, our DFT code for the step to the valence-band top, and pydefect 0.10.1 for the correction", "known_error": "Twenty donors' levels were 0.13 eV from measured ones on average, but the eight deeper than 0.1 eV were 0.3 off and the worst 1.2. Any check of this hybrid's levels against measurement, here or in the notes, used r²SCAN's step from the supercell's highest filled level to the valence-band top. None was repeated with the hybrid's own step, which is used here. That step is calculated in our DFT code, and is taken to be the same in VASP."}, "notes": ["Charges from +1 to −1 were calculated, in a supercell of 48 atoms whose images lie 9.6 Å apart. There, at one mean-value k-point, away from Γ, VASP relaxed ten defect structures with PBEsol, and then, with r²SCAN, the best at each charge that the defect held. A relaxation stops, often at its first step in the second functional, once it is predicted to gain under 4 meV more in the first or 8 meV in the second, and that gain is counted. One that runs out of steps may have up to 50 meV left. The size correction (after Kumagai and Oba) uses a static permittivity of 18 to 27 by axis.", "Only the nearest neighbours are listed, so longer bonds may be left out.", "HSE06 may make the gap of a non-magnetic compound of Fe far too wide, as it does pyrite's by over 1 eV, so levels may lie nearer one edge or both than is given."], "caution": "Some of these results are doubtful; see the notes after them.", "structure": {"cell": {"a": 4.783, "b": 5.759, "c": 3.583}, "sites": [["Fe", "2a", 0, 0, 0], ["Se", "4g", 0.2133, 0.3697, 0]], "relaxed_in": "r²SCAN", "starting_structure": "a measured one from the Crystallography Open Database"}, "values": {"host_band_gap_eV": 1.59, "stable_charges": [1, 0], "further_charges_may_be_stable": true, "transition_levels": [{"charges": "+1/0", "above_valence_band_eV": null, "below_conduction_band_eV": null}]}, "ground_state": {"method": "r²SCAN", "program": "our DFT code", "energy_above_hull_meV_per_atom": null, "magnetic_order": "none"}, "notes_on_the_results": {"notes": ["VASP then ran HSE06 on two of the defect's structures and on the perfect cell, with the atoms held. Those are the states that were stable in r²SCAN or might become so, and the hybrid hasn't tested any other charge. The valence-band top is the perfect cell's highest level, moved by HSE06's own step from its k-point to the true top, and the gap of 1.6 eV is HSE06's by our DFT code. The step from the perfect cell's highest filled level to the valence-band top is 0.41 eV, by two HSE06 runs in our DFT code on r²SCAN's structures: the perfect supercell at its one k-point, and the crystal's own cell on a k-mesh. Having only one k-point shifts that level, usually downwards through the exact exchange, and counting the step from it cancels that error.", "A carrier that is widely spread in r²SCAN isn't shown to be localised in the hybrid. In so small a cell its exchange with itself and the size correction then make its level too deep, so that isn't settled.", "As the Fermi level rises through the gap, the defect's charge goes from +1 to 0. (+1/0) isn't settled, and came out 1.16 eV above the valence-band top and 0.43 eV below the conduction-band bottom. No negative state was found to be stable in the gap.", "Counting from the valence-band top, the study from r²SCAN's energies, in the same gap, has (+1/0) shallow, about 0.021 eV from the conduction-band bottom by a hydrogen-like model.", "At a charge of +1, it has 3 Fe at 2.42 to 2.46 Å and 1 Se at 2.70 Å, where Se had 3 Fe at 2.37 Å and 1 Se at 2.53 Å. At a charge of 0, with one unpaired electron and 44% of the atoms' spin on one Se and one I, it has 3 Fe at 2.43 to 2.46 Å and 1 Se at 2.71 Å, where Se had 3 Fe at 2.37 Å and 1 Se at 2.53 Å.", "At a charge of 0, HSE06 leaves a force of 1.6 eV/Å, net of any in the perfect cell, on an atom, so that state might gain up to some tenths of an eV by relaxing.", "At a charge of −1 the extra electrons spread widely from each of the search's usual starting structures that settled in PBEsol, whose conduction band lies too low. So four distorted starting structures were relaxed again at a k-point where that band lies 0.18 eV higher. None gave a settled structure with those electrons localised in the gap. A DX centre isn't ruled out.", "The remaining notes are on the crystal's structure and ground state.", "At its size, the gap in r²SCAN is typically 20 to 40% too narrow, by our tests, and can be under half the real one."]}, "run_times": {"this_property": ["Our DFT code, r²SCAN single point (6 atoms, 90 k-points): 5 s on 4 vCPUs (AMD EPYC).", "Our DFT code, HSE06 single point with band energies (6 atoms, 192 k-points, bands at 8 k-points): 1.9 min on 16 vCPUs (AMD EPYC).", "Our DFT code, r²SCAN single point with band energies (6 atoms, 250 k-points, bands at 4 k-points): 8 s on 4 vCPUs (AMD EPYC).", "Our DFT code, r²SCAN DFPT Γ-point phonons, permittivity and Born charges with their ground state (6 atoms, 240 k-points, further k-points of its own for the field's response): 24 s on 16 vCPUs (AMD EPYC).", "pydefect, finite-size charge corrections, 10 runs: 2 to 3 s each on 4 vCPUs (AMD EPYC), summing to 21 s.", "Our DFT code, HSE06 single point of the perfect supercell for the step to the valence-band top (48 atoms, 1 k-point): 33 s on 16 vCPUs (Intel Xeon).", "Our DFT code, HSE06 single point with band edges for the step to the valence-band top (6 atoms, 210 k-points): 21 s on 16 vCPUs (Intel Xeon).", "Its runs, timed or not, include those on the perfect crystal, and the semilocal search for the defect's structures."]}}